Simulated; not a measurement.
{"title": "A matched pair for the selective deposition of HfO₂: HfCp(NMe₂)₃, with butanal as the inhibitor, on W(110) and on Si₃N₄", "precursor": "HfCp(NMe₂)₃ [(cyclopentadienyl)tris(dimethylamido)hafnium]", "inhibitor": "butanal", "co-reactant": "H₂O [water]", "series": ["Selective deposition: each precursor, after butanal, on two surfaces. The first is bare W(110), and the second is amorphous Si₃N₄ with 4.3 NH₂ and 4.3 NH per nm²", "Selective deposition: HfCp(NMe₂)₃ [(cyclopentadienyl)tris(dimethylamido)hafnium], after each inhibitor, on two surfaces. The first is bare W(110), and the second is amorphous Si₃N₄ with 4.3 NH₂ and 4.3 NH per nm²"], "method": "Plane-wave PAW DFT, on periodic slabs. Learned potentials quenched any glass and proposed the poses and paths, and r²SCAN+rVV10 refined the lowest, so it gives the structures, bond lengths and charges. The other functionals' energies are single points on those structures, with hybrids only where the slab has a gap. A lower pose or path may exist, and only a few sorts of first reaction were searched. On a layer those were up to three sorts at what is left of the surface, and one attack on the inhibitor.", "known_errors": "Such calculations failed our test of whether they predict a measured selectivity. A kinetic rule, which we fixed beforehand, turned their energies into a call of growth on one surface, on the other, or with no selectivity. It was right for 22 of 50 published cases (44%), where always saying “no selectivity” is right for 25. Of the 25 selective cases it got 6 and had 3 backwards, and it called 9 of the other 25 selective. Where all the functionals agreed it was right for 19 of 38. On 24 further cases it got 11, as does that same guess. This tests the slabs, the energies and that rule together, and says nothing of any one energy's accuracy. The simpler comparisons of rates that are given here weren't tested themselves, and neither they nor the methods' agreement should be read as a forecast of whether or where a film grows. Each surface is one small, ideal patch, which is taken to stay as it is. A rate is that of the most reactive site that was found, however scarce, so a face with few such sites can seem as reactive as one with many. Steps, grain boundaries, dirt, later reactions, the precursor's decomposition in the gas and the growth of nuclei are left out, so a ratio of first steps' rates isn't a film's selectivity. This method's transition states missed our check against measurements: r²SCAN+rVV10 put 18 of 19, mostly of small molecules on silicon and metals, lower against the gas than experiments do, and was off by 0.38 eV on average (76% of their mean size, or 3.7 decades in a rate at 250 °C), and rev-vdW-DF2 by 0.30 eV (59%). A second check judged r²SCAN+rVV10's mean errors by pass marks that we fixed beforehand. Its measurements are mostly of small molecules, and its desorptions mostly of weakly bound ones, near 200 K. The 55 free-energy barriers to desorption from metals were 22% off, mostly too high, which passes, but is no better than guessing one value for all (rev-vdW-DF2 was 30% off, mostly too low, and misses). Without Au and Ag r²SCAN+rVV10's error is 32%, which would miss. The 31 on bare oxides and graphite were 18% off, which passes (rev-vdW-DF2 was 29% off, and misses). The 20 prefactors of desorption were 1.5 decades off, mostly too high, which only just passes, but is no better than guessing one value for all. The 16 free-energy barriers to a first reaction on metals were 26% off, mostly too low, which misses (rev-vdW-DF2 was 26% off, mostly too low, and misses). The 14 free-energy barriers to a layer's decomposition on metals were 51% off, mostly too high, which misses, and is no better than guessing one value for all (rev-vdW-DF2 was 50% off, and misses). The worst was four times too high, in a perfect layer that left its fragments no free site, and 3 more layers gave no value. The 10 chances that a precursor reacts at a collision were 4.2 decades off, too high in 8, which misses, and is no better than guessing one value for all (rev-vdW-DF2 was 4.0 decades off, too high in 8, and misses). About half of those references are our estimates from the dose that saturates a face, whereas the calculation is for its best site. The 12 chances that H₂ or CH₄ reacts at a collision with a metal were 1.6 decades off, too high in 12, which passes (rev-vdW-DF2 was 1.0 decades off, too high in 10, and passes). The 43 full layers' densities were 27% off, which misses. On metals the outcome was right for 42 of 43 molecules that react on heating, and 18 of 27 that leave whole, which misses. Another 5 of its slowest cases hadn't ended. No rate was checked for a precursor of Mo, Ru or Hf, on a native oxide, or for any precursor on a layer. The Si₃N₄ slab isn't in its lowest form. The values here count from the slab as it was prepared, unless they say otherwise.", "definitions": "Energies are electronic ones, in eV, with no zero-point term. A binding energy, a top and a reaction energy count from the surface and the molecule apart, and are negative where they lie lower. A reaction's top is its highest saddle, or what stands in for one, and its products may lie higher still. Its barrier is that top above the whole molecule's bound state, as it's given. No barrier was searched between that state and the gas or a path's start, so the desorption barrier is taken as the binding's size. A reaction's values are those of the site where its path was followed, and its product may lie lower at another. A table of the fastest reaction's rates takes each method's own fastest at each temperature. But on a layer each reaction's way in from the gas was followed too, and gives the top where it's the harder step. A layer's loss counts from the intact layer, with any co-reactant apart. It's that of one of the better-held molecules, so a weaker one may go sooner, and the last ones later. A method that has no value for it is given r²SCAN+rVV10's in the fates. Those and the uptakes are a freshly dosed layer's, before any co-reactant. A star marks what is bound to the surface, and ·H a molecule or ligand that has taken up a hydrogen.", "rates": {"about": "Rates are by transition-state theory, from each named method's energies on r²SCAN+rVV10's structures, with a value for each temperature. The spread is the range of the methods' logarithms. rev-vdW-DF2 and optB88-vdW are close kin, so their agreement shows little. Gases are ideal, with their translation, rigid rotation, symmetry number and spin. Calculated vibrations are r²SCAN+rVV10's harmonic ones, of the whole molecule and of the surface's light atoms that it engages. A small imaginary one counts as real, and any under 50 cm⁻¹ is raised to that. Estimated vibrations come from a rule of ours, which turns a gas's rigid motions into soft vibrations and is fitted to calculated ones, so their prefactors are only typical ones. On 919 calculated states, most of them outside that fit, it misses the free energy's thermal part by 12% on average (about 13-fold in a rate at 280 °C), and by far more with bulky ligands, so it's shifted to match a like calculated state where there is one. For a bulky precursor that is bonded or reacting on an insulator's layer, that shift instead comes from fits of ours to how tightly its structure is held, made on about 4,000 calculated states. With each face left out in turn, they miss those states' thermal part by 5% on average (about threefold in a rate at 250 °C). They're less sure in the most crowded states, and at a top that is no saddle. On a conductor's layer the same fits are used, and are less sure, since they were made on insulators. They're corrected there by half of their mean miss on the clean face, for that precursor or else for others. Every site is taken to cover 0.2 nm², to match the calculated one, to ignore its neighbours and to trap each molecule that strikes it while it's empty. Desorption follows from that by detailed balance. “At once” marks a constant over kT/h, about 10¹³ s⁻¹, where this theory fails and no spread is given. A reaction's rate is how fast an unreacted site is converted for good, if that were its only reaction. A product can fall back until its by-product leaves, or until a further step uses it up, which is assumed to take a second. Only the time that a site spends unreacted is counted, so a rate can exceed that step's. A layer's group that leaves as a molecule counts as lost only once it's in the gas. An H atom that splits off an arriving molecule on a metal is assumed not to return. The rate includes the wait for a molecule, so it can't exceed the collisions, and methods that all reach that limit may still differ on the barrier. Tunnelling, other conformers and a weakly bound molecule's free gliding are left out, so the spread isn't the whole error. These are single steps on an ideal face, and not rates of growth.", "celsius": [150, 250, 350], "pressures_Pa": {"precursor": 10, "inhibitor": 100, "co-reactant": 100}}, "surfaces": {"W(110)": {"is": "bare W(110)", "work_function_eV": {"r²SCAN+rVV10": 4.99}}, "Si₃N₄": {"is": "amorphous Si₃N₄ with 4.3 NH₂ and 4.3 NH per nm²", "note": "This is one patch of 1.2 nm² of one glass, whose sites differ from each other and from other patches'. Its top has tetrahedra that share an edge, which may be unusually reactive.", "slab's_band_edges_from_the_vacuum_eV": {"r²SCAN+rVV10": {"highest_filled": -4.53, "lowest_empty": -0.76}, "HSE06-D3(BJ)": {"highest_filled": -5.15, "lowest_empty": -0.75}}}}, "precursor_on_the_clean_surfaces": {"W(110)": {"cell": "1.13 nm², 64 atoms before the gas, 3×3 k-points and 510 eV", "doubts": ["Some of these results are doubtful; see the notes after them."], "whole_molecule": {"held_by": "3 bonds between its Hf and the face's W, 7 bonds between its C and the face's W and 2 bonds between its N and the face's W", "shortest_distances_Å": {"its Hf to the face's W": 2.91, "its C to the face's W": 2.22, "its N to the face's W": 2.3}, "its_most_stretched_bond": "Hf–C, by 90%", "bader_charge_of_the_bound_molecule_e": -1.34, "binding_energy_eV": {"r²SCAN+rVV10": -4.46, "rev-vdW-DF2": -3.85, "optB88-vdW": -3.6, "spread": "0.86 eV (19%)"}, "vibrations": "calculated", "desorption": {"log10_prefactor_per_second_at_250_C": 22.3, "log10_rate_constant_per_second": {"r²SCAN+rVV10": [-31.5, -21.2, -14.2], "rev-vdW-DF2": [-24.2, -15.3, -9.3], "optB88-vdW": [-21.2, -12.9, -7.2], "spread": [10.3, 8.3, 7.0]}}}, "fastest_reaction_by_r²SCAN+rVV10_at_250_C": {"equation": "HfCp(NMe₂)₃ → C₁₁H₂₂HfN₃* + H*, by C–H scission", "doubts": ["Its top is the highest structure on the lowest way through all that DFT's search calculated, and may be no true saddle.", "Some of these results are doubtful; see the notes after them."], "sort": "scission of one of its C–H bonds", "lengths_at_its_top_Å": {"C–H, parting": 1.48}, "bader_charge_of_the_gas's_atoms_at_its_end_e": -2.16, "barrier_eV": {"r²SCAN+rVV10": 0.51, "rev-vdW-DF2": 0.52, "optB88-vdW": 0.62, "spread": "0.11 eV (22%)"}, "vibrations": "calculated", "log10_prefactor_per_second_at_250_C": 12.9, "notes_on_the_results": {"doubts": ["An approximate top stands in for its transition state, so its rate is rough.", "On its path the molecule comes near its periodic image, so the values include that contact."]}}, "log10_rate_of_the_fastest_reaction_per_site_per_second": {"r²SCAN+rVV10": [4.1, 4.1, 4.0], "rev-vdW-DF2": [4.1, 4.1, 4.0], "optB88-vdW": [4.1, 4.1, 4.0], "spread": [0.0, 0.0, 0.0]}, "other_reactions": [{"equation": "HfCp(NMe₂)₃ → Hf(C₅H₅)(NMe₂)₂* + NMe₂*", "doubts": ["Some of these results are doubtful; see the notes after them."], "notes_on_the_results": {"doubts": ["On its path the molecule comes near its periodic image, so the values include that contact.", "Its reaction energy is that of a lower form of the product, to which no way was calculated."]}}, {"equation": "HfCp(NMe₂)₃ → Hf(NMe₂)₃* + C₅H₅*", "no_result": "DFT followed it, but its top, its product or its rate was unsound, so its values are left out. As calculated it wasn't clearly faster than those that are given, though it might be."}], "notes_on_the_results": {"doubts": ["The bound molecule comes within 2.2 Å of its periodic image, so its energy includes that contact.", "The bound molecule has a bond far longer than in the gas (Hf–C, by 90%), so it's only loosely called whole. Its binding, and the barriers that count from it, are those of a molecule that has already opened or partly come apart."]}}, "Si₃N₄": {"cell": "1.16 nm², 105 atoms before the gas, 1×1 k-points and 510 eV", "doubts": ["Some of these results are doubtful; see the notes after them."], "whole_molecule": {"held_by": "1 hydrogen bond between its N and the face's H", "shortest_distances_Å": {"its N to the face's H": 2.15}, "bader_charge_of_the_bound_molecule_e": 0.0, "binding_energy_eV": {"r²SCAN+rVV10": -1.09, "rev-vdW-DF2": -0.96, "optB88-vdW": -1.28, "HSE06-D3(BJ)": -1.22, "ωB97M-V": -1.21, "spread": "0.32 eV (29%)"}, "vibrations": "calculated", "desorption": {"log10_prefactor_per_second_at_250_C": 19.2, "log10_rate_constant_per_second": {"r²SCAN+rVV10": [7.5, 9.8, 11.3], "rev-vdW-DF2": [9.1, 11.1, 12.3], "optB88-vdW": [5.3, 8.0, 9.8], "HSE06-D3(BJ)": [6.1, 8.6, 10.3], "ωB97M-V": [6.1, 8.6, 10.3], "spread": [3.8, 3.1, 2.5]}}}, "fastest_reaction_by_r²SCAN+rVV10_at_250_C": {"equation": "N–H* + HfCp(NMe₂)₃ → N–Hf(C₅H₅)(NMe₂)₂* + HNMe₂", "sort": "exchange of its NMe₂ with the face's N–H", "lengths_at_its_top_Å": {"N–H, parting": 1.25, "H–N, forming": 1.35, "Hf–N, forming": 2.56}, "barrier_eV": {"r²SCAN+rVV10": 0.61, "rev-vdW-DF2": 0.66, "optB88-vdW": 0.67, "HSE06-D3(BJ)": 0.62, "ωB97M-V": 0.67, "spread": "0.06 eV (10%)"}, "reaction_energy_with_the_by_product_in_the_gas_eV": {"r²SCAN+rVV10": -0.83, "rev-vdW-DF2": -0.72, "optB88-vdW": -0.96, "HSE06-D3(BJ)": -1.06, "ωB97M-V": -1.0, "spread": "0.34 eV (41%)"}, "desorption_barrier_of_the_by_product_eV": {"r²SCAN+rVV10": 0.34, "rev-vdW-DF2": 0.2, "optB88-vdW": 0.33, "HSE06-D3(BJ)": 0.26, "ωB97M-V": 0.4, "spread": "0.20 eV (59%)"}, "vibrations": "calculated", "log10_prefactor_per_second_at_250_C": 11.1}, "log10_rate_of_the_fastest_reaction_per_site_per_second": {"r²SCAN+rVV10": [1.5, 0.4, -0.4], "rev-vdW-DF2": [-0.6, -1.3, -1.8], "optB88-vdW": [3.0, 1.6, 0.7], "HSE06-D3(BJ)": [2.8, 1.5, 0.6], "ωB97M-V": [2.2, 1.0, 0.2], "spread": [3.6, 2.9, 2.5]}, "other_reactions": [{"equation": "N–H* + HfCp(NMe₂)₃ → N–Hf(NMe₂)₃* + CpH", "doubts": ["Some of these results are doubtful; see the notes after them."], "r²SCAN+rVV10": {"reaction_energy_with_the_by_product_in_the_gas_eV": -0.12}, "notes_on_the_results": {"doubts": ["On its path the molecule comes near its periodic image, so the values include that contact."]}}, {"equation": "HfCp(NMe₂)₃ → HfC₁₁H₂₃N₃*, with new covalent bonds", "no_result": "DFT followed it, but its top, its product or its rate was unsound, so its values are left out. As calculated it wasn't clearly faster than those that are given, though it might be."}], "notes_on_the_results": {"doubts": ["The search for poses also met a reacted state at about -1.5 eV in r²SCAN+rVV10, below the bound molecule and every product on the surface that is given. No path to it is given, so the molecule may be held more firmly than these values and rates suggest."]}}}, "inhibitor_on_the_clean_surfaces": {"W(110)": {"cell": "1.13 nm², 64 atoms before the gas, 3×3 k-points and 540 eV", "whole_molecule": {"held_by": "2 bonds between its O and the face's W and 4 bonds between its C and the face's W", "shortest_distances_Å": {"its O to the face's W": 2.07, "its C to the face's W": 2.24}, "its_most_stretched_bond": "C–O, by 20%", "bader_charge_of_the_bound_molecule_e": -1.05, "binding_energy_eV": {"r²SCAN+rVV10": -2.76, "rev-vdW-DF2": -2.35, "optB88-vdW": -2.26, "spread": "0.50 eV (18%)"}, "vibrations": "calculated", "desorption": {"log10_prefactor_per_second_at_250_C": 18.8, "log10_rate_constant_per_second": {"r²SCAN+rVV10": [-13.9, -7.7, -3.4], "rev-vdW-DF2": [-9.1, -3.8, -0.2], "optB88-vdW": [-8.0, -2.9, 0.6], "spread": [5.9, 4.8, 4.0]}}}, "fastest_reaction_by_r²SCAN+rVV10_at_250_C": {"equation": "butanal → C₄H₇O* + H*, by C–H scission", "doubts": ["Some of these results are doubtful; see the notes after them."], "sort": "scission of one of its C–H bonds", "lengths_at_its_top_Å": {"C–H, parting": 1.56}, "bader_charge_of_the_gas's_atoms_at_its_end_e": -1.64, "barrier_eV": {"r²SCAN+rVV10": 0.34, "rev-vdW-DF2": 0.33, "optB88-vdW": 0.36, "spread": "0.03 eV (9%)"}, "vibrations": "calculated", "log10_prefactor_per_second_at_250_C": 13.2, "notes_on_the_results": {"doubts": ["By r²SCAN+rVV10 at 250 °C its H could return within a second, so its rate holds only if that H is carried off.", "Its reaction energy is that of a lower form of the product, to which no way was calculated."]}}, "log10_rate_of_the_fastest_reaction_per_site_per_second": {"r²SCAN+rVV10": [5.5, 5.4, 5.4], "rev-vdW-DF2": [5.5, 5.4, 5.4], "optB88-vdW": [5.5, 5.4, 5.4], "spread": [0.0, 0.0, 0.0]}}, "Si₃N₄": {"cell": "1.16 nm², 105 atoms before the gas, 1×1 k-points and 540 eV", "whole_molecule": {"held_by": "1 hydrogen bond between its O and the face's H", "shortest_distances_Å": {"its O to the face's H": 2.05}, "bader_charge_of_the_bound_molecule_e": -0.04, "binding_energy_eV": {"r²SCAN+rVV10": -0.71, "rev-vdW-DF2": -0.63, "optB88-vdW": -0.8, "HSE06-D3(BJ)": -0.74, "ωB97M-V": -0.75, "spread": "0.17 eV (24%)"}, "vibrations": "calculated", "desorption": {"log10_prefactor_per_second_at_250_C": 17.0, "log10_rate_constant_per_second": {"r²SCAN+rVV10": [9.8, 11.2, 12.1], "rev-vdW-DF2": [10.9, 12.0, 12.8], "optB88-vdW": [8.8, 10.4, 11.4], "HSE06-D3(BJ)": [9.5, 11.0, 11.9], "ωB97M-V": [9.4, 10.9, 11.8], "spread": [2.1, 1.6, 1.4]}}}, "fastest_reaction_by_r²SCAN+rVV10_at_250_C": {"equation": "butanal → C₄H₈O*, with new covalent bonds", "sort": "a reaction in which the face's Si–N bond parts", "lengths_at_its_top_Å": {"Si–N, parting": 1.89, "O–Si, forming": 2.53, "C–N, forming": 1.55}, "bader_charge_of_the_gas's_atoms_at_its_end_e": -0.49, "barrier_eV": {"r²SCAN+rVV10": 0.79, "rev-vdW-DF2": 0.74, "optB88-vdW": 0.89, "HSE06-D3(BJ)": 0.79, "ωB97M-V": 0.89, "spread": "0.15 eV (19%)"}, "vibrations": "calculated", "log10_prefactor_per_second_at_250_C": 11.2}, "log10_rate_of_the_fastest_reaction_per_site_per_second": {"r²SCAN+rVV10": [-2.8, -2.4, -2.2], "rev-vdW-DF2": [-3.2, -2.7, -3.0], "optB88-vdW": [-2.9, -2.5, -2.5], "HSE06-D3(BJ)": [-2.5, -2.1, -2.0], "ωB97M-V": [-3.5, -2.9, -2.6], "spread": [1.0, 0.8, 1.0]}, "other_reactions": [{"equation": "N–H* + butanal → N–(butanal·H)* (one of its paths)", "doubts": ["Some of these results are doubtful; see the notes after them."], "notes_on_the_results": {"doubts": ["At 250 °C its product mostly falls back.", "A neighbouring proton served, and at the path's end its group hasn't got the reacting group's own in return.", "Its reaction energy is that of a lower form of the product, to which no way was calculated."]}}, {"equation": "N–H* + butanal → N–(butanal·H)* (one of its paths)", "doubts": ["Some of these results are doubtful; see the notes after them."], "notes_on_the_results": {"doubts": ["Its reaction energy is that of a lower form of the product, to which no way was calculated."]}}, {"equation": "NH₂* + butanal → N=C₄H₈* + H₂O"}]}}, "inhibitor_layers": {"W(110)": {"form": "a layer of C₄H₇O from butanal, held by O–W and C–W bonds (butanal → C₄H₇O* + ½ H₂)", "height_Å": 5.2, "bonds_to_the_face": {"C–W": {"mean_Å": 2.38}, "O–W": {"for_each_molecule": 1.5, "mean_Å": 2.09}}, "share_of_the_face_hidden_from_above": 0.92, "widest_opening_from_above_Å": 1.2, "widest_opening_with_one_missing_Å": 2.7, "energy_of_adding_the_first_eV": {"r²SCAN+rVV10": -2.32, "rev-vdW-DF2": -2.05, "optB88-vdW": -1.98, "spread": "0.34 eV (15%)"}, "loss_by_H₂O": {"equation": "C₄H₇O* + H₂O → butanal + OH*", "doubts": ["Some of these results are doubtful; see the notes after them."], "top_eV": {"r²SCAN+rVV10": 0.64, "rev-vdW-DF2": 0.76, "optB88-vdW": 0.74, "spread": "0.12 eV (19%)"}, "reaction_energy_with_the_by_product_in_the_gas_eV": {"r²SCAN+rVV10": 1.0, "rev-vdW-DF2": 0.95, "optB88-vdW": 0.92, "spread": "0.08 eV (8%)"}, "vibrations": "calculated", "log10_rate_per_molecule_per_second": {"r²SCAN+rVV10": [-6.5, -5.0], "rev-vdW-DF2": [-7.9, -6.1, -4.9], "optB88-vdW": [-7.7, -4.8]}, "notes_on_the_results": {"doubts": ["A stretch of its way has no located saddle, and a higher one may lie there.", "The layer is crowded, in that its weakest molecule gains 0.4 eV less than a lone one in r²SCAN+rVV10. Any one molecule's loss can relieve that, so a fast loss may only thin the layer."]}}}, "Si₃N₄": {"doubts": ["Some of these results are doubtful; see the notes after them."], "height_Å": 5.4, "bonds_to_the_face": {"C–N": {"mean_Å": 1.43}, "O–Si": {"mean_Å": 1.67}}, "face's_protons_left_in_the_cell": {"N–H": 15}, "energy_of_adding_the_first_eV": {"r²SCAN+rVV10": -1.64, "rev-vdW-DF2": -1.47, "optB88-vdW": -1.55, "HSE06-D3(BJ)": -1.67, "ωB97M-V": -1.63, "spread": "0.20 eV (12%)"}, "notes_on_the_results": {"doubts": ["By r²SCAN+rVV10 this form wouldn't be taken up in 100 s at 100 Pa and then stay for a second, between 100 and 300 °C, so the layer may not form.", "The layer that we call full hides 18% of the face, not counting the face's own groups, and has an opening 9.6 Å wide. One more molecule can be added, and only our criterion on its energy stops the layer there."]}}}, "precursor_on_a_full_layer": {"W(110)": {"cell": "1.48 nm², with 156 atoms in the slab and its layer, 2×2 k-points and a cutoff of 540 eV", "not_searched": ["The clean face's reaction HfCp(NMe₂)₃ → Hf(NMe₂)₃* + C₅H₅* wasn't searched here."], "whole_molecule": {"held_by": "no bond or hydrogen bond, going by distances", "shortest_distances_Å": {"its H to an inhibitor's O": 2.44}, "height_of_its_Hf_above_the_undisturbed_layer's_highest_heavy_atom_Å": 2.9, "bader_charge_of_the_bound_molecule_e": 0.01, "binding_energy_eV": {"r²SCAN+rVV10": -0.7, "rev-vdW-DF2": -0.55, "optB88-vdW": -0.85, "spread": "0.30 eV (43%)"}, "vibrations": "estimated", "desorption": {"log10_rate_constant_per_second": {"r²SCAN+rVV10": [12.1, "at once", "at once"], "rev-vdW-DF2": ["at once", "at once", "at once"], "optB88-vdW": [10.3, 12.0, "at once"]}}}, "fastest_reaction_by_r²SCAN+rVV10_at_250_C": {"equation": "HfCp(NMe₂)₃ → C₁₁H₂₂HfN₃* + H*, by C–H scission", "doubts": ["Some of these results are doubtful; see the notes after them."], "sort": "scission of one of its C–H bonds", "lengths_at_its_top_Å": {"C–H, parting": 1.63}, "barrier_eV": {"r²SCAN+rVV10": 2.0, "rev-vdW-DF2": 2.11, "optB88-vdW": 2.07, "spread": "0.11 eV (5%)"}, "top_eV": {"r²SCAN+rVV10": 1.3, "rev-vdW-DF2": 1.55, "optB88-vdW": 1.22, "spread": "0.33 eV (25%)"}, "reaction_energy_eV": {"r²SCAN+rVV10": -0.08, "rev-vdW-DF2": 0.09, "optB88-vdW": -0.2, "spread": "0.29 eV"}, "vibrations": "estimated", "log10_prefactor_per_second_at_250_C": 10.7, "notes_on_the_results": {"doubts": ["Its product has a HfC₁₁H₂₂N₃ with no bond to the face or the layer. Whether that would stay wasn't calculated."]}}, "log10_rate_of_the_fastest_reaction_per_site_per_second": {"r²SCAN+rVV10": [-18.4, -15.7, -13.9], "rev-vdW-DF2": [-21.4, -18.2, -16.0], "optB88-vdW": [-17.5, -15.0, -13.3], "spread": [3.9, 3.2, 2.7]}}, "Si₃N₄": {"note": "These take the layer as given, though r²SCAN+rVV10 doesn't show it to stay at 150 or 250 or 350 °C.", "cell": "1.16 nm², with 118 atoms in the slab and its layer, 1×1 k-points and a cutoff of 540 eV", "not_searched": ["The clean face's reaction HfCp(NMe₂)₃ → HfC₁₁H₂₃N₃*, with new covalent bonds wasn't searched here.", "The clean face's reaction N–H* + HfCp(NMe₂)₃ → N–Hf(NMe₂)₃* + CpH wasn't searched here."], "whole_molecule": {"held_by": "no bond or hydrogen bond, going by distances", "shortest_distances_Å": {"its Hf to the face's H": 3.24}, "height_of_its_Hf_above_the_undisturbed_layer's_highest_heavy_atom_Å": -1.4, "bader_charge_of_the_bound_molecule_e": -0.01, "binding_energy_eV": {"r²SCAN+rVV10": -1.18, "rev-vdW-DF2": -0.98, "optB88-vdW": -1.39, "HSE06-D3(BJ)": -1.28, "ωB97M-V": -1.37, "spread": "0.41 eV (35%)"}, "vibrations": "estimated", "desorption": {"log10_prefactor_per_second_at_250_C": 19.1, "log10_rate_constant_per_second": {"r²SCAN+rVV10": [6.4, 8.8, 10.5], "rev-vdW-DF2": [8.7, 10.7, 12.1], "optB88-vdW": [3.9, 6.8, 8.8], "HSE06-D3(BJ)": [5.2, 7.9, 9.7], "ωB97M-V": [4.1, 7.0, 8.9], "spread": [4.8, 3.9, 3.3]}}}, "fastest_reaction_by_r²SCAN+rVV10_at_250_C": {"equation": "N–H* + HfCp(NMe₂)₃ → N–Hf(C₅H₅)(NMe₂)₂* + HNMe₂", "sort": "exchange of its NMe₂ with the face's N–H", "lengths_at_its_top_Å": {"N–H, parting": 1.26, "H–N, forming": 1.34, "Hf–N, forming": 2.6}, "barrier_eV": {"optB88-vdW": 0.79, "HSE06-D3(BJ)": 0.79, "ωB97M-V": 0.88}, "top_eV": {"r²SCAN+rVV10": -0.4, "rev-vdW-DF2": -0.21, "optB88-vdW": -0.6, "HSE06-D3(BJ)": -0.49, "ωB97M-V": -0.49, "spread": "0.39 eV (98%)"}, "reaction_energy_with_the_by_product_in_the_gas_eV": {"r²SCAN+rVV10": -0.72, "rev-vdW-DF2": -0.58, "optB88-vdW": -0.86, "HSE06-D3(BJ)": -0.95, "ωB97M-V": -0.87, "spread": "0.37 eV (51%)"}, "desorption_barrier_of_the_by_product_eV": {"r²SCAN+rVV10": 0.23, "rev-vdW-DF2": 0.1, "optB88-vdW": 0.25, "HSE06-D3(BJ)": 0.17, "ωB97M-V": 0.39, "spread": "0.29 eV (126%)"}, "vibrations": "calculated and estimated", "log10_prefactor_per_second_at_250_C": 11.1}, "log10_rate_of_the_fastest_reaction_per_site_per_second": {"r²SCAN+rVV10": [0.4, -0.5], "rev-vdW-DF2": [-1.9, -2.4, -2.7], "optB88-vdW": [2.3, 1.4, 0.5], "HSE06-D3(BJ)": [1.4, 0.3, -0.4], "ωB97M-V": [0.3, -0.4]}}}, "precursor_on_a_layer_with_one_molecule_missing": {"W(110)": {"cell": "1.48 nm², with 144 atoms in the slab and its layer, 2×2 k-points and a cutoff of 540 eV", "not_searched": ["No further reaction was searched, since in the learned potential the precursor reacts freely with the face itself."], "whole_molecule": {"held_by": "no bond or hydrogen bond, going by distances", "shortest_distances_Å": {"its H to the face's W": 2.27}, "height_of_its_Hf_above_the_undisturbed_layer's_highest_heavy_atom_Å": 1.4, "bader_charge_of_the_bound_molecule_e": 0.08, "binding_energy_eV": {"r²SCAN+rVV10": -1.05, "rev-vdW-DF2": -0.82, "optB88-vdW": -1.15, "spread": "0.33 eV (31%)"}, "vibrations": "estimated", "desorption": {"log10_prefactor_per_second_at_250_C": 19.1, "log10_rate_constant_per_second": {"r²SCAN+rVV10": [7.9, 10.1, 11.5], "rev-vdW-DF2": [10.7, 12.3, "at once"], "optB88-vdW": [6.8, 9.2, 10.7], "spread": [3.9, 3.1, null]}}}, "fastest_reaction_by_r²SCAN+rVV10_at_250_C": {"equation": "HfCp(NMe₂)₃ → C₁₁H₂₂HfN₃* + H*, by C–H scission, where the product has changes beyond this equation (1 more C–H bond parted)", "doubts": ["Some of these results are doubtful; see the notes after them."], "sort": "scission of one of its C–H bonds", "lengths_at_its_top_Å": {"C–H, parting": 1.21}, "barrier_eV": {"r²SCAN+rVV10": 0.54, "rev-vdW-DF2": 0.57, "optB88-vdW": 0.7, "spread": "0.16 eV (30%)"}, "top_eV": {"r²SCAN+rVV10": -0.51, "rev-vdW-DF2": -0.24, "optB88-vdW": -0.45, "spread": "0.27 eV (53%)"}, "reaction_energy_eV": {"r²SCAN+rVV10": -2.13, "rev-vdW-DF2": -1.68, "optB88-vdW": -1.85, "spread": "0.45 eV (21%)"}, "vibrations": "estimated", "log10_prefactor_per_second_at_250_C": 11.5, "notes_on_the_results": {"doubts": ["Other bonds changed too, or an inhibitor was pushed up, and the energies include that."]}}, "log10_rate_of_the_fastest_reaction_per_site_per_second": {"r²SCAN+rVV10": [4.1, 3.2, 2.1], "rev-vdW-DF2": [1.7, 0.7, 0.0], "optB88-vdW": [3.8, 2.6, 1.6], "spread": [2.4, 2.5, 2.1]}}, "Si₃N₄": "The cell holds one molecule, so this is the clean surface."}, "comparison": {"about": "These are calculated steps on ideal slabs, and no forecast of whether or where a film grows, even where the methods agree. A rule that we built on such steps called 22 of 50 published cases of selective deposition rightly (44%), where always saying “no selectivity” gets 25. What follows comes from the same states as the rates above. The precursor's uptake is how often an empty site gains it for at least a second. Where the bound molecule stays that long, every collision is assumed to count, less any that a calculated saddle before that state turns back. Otherwise it's the collisions times the chance of its likeliest reaction that leaves its central atom there. It has a range where a product can fall back or carry that atom off, or where the whole molecule, if it ignored its neighbours, would fill most sites but leaves within a second, as the further step that uses that state up takes a second or no time. Where r²SCAN+rVV10 has a by-product leave within that second, its calculated exit is the further step, and gives no range. By our own criterion the inhibitor stays where a lone molecule takes the layer's form within 100 s at 100 Pa, and then can't return to the gas within a second. A form that loses an H to a metal, or an acidic one to a bare metallic nitride's N or a metal's adsorbed O (whose hop to the metal is assumed), stays instead unless it's over 0.2 eV uphill in free energy, with that H adsorbed or gone as H₂ at 0.1 Pa, and always where we lack the H's energy. The layer is then taken to be complete, unless heat removes one of its molecules, or takes one over the top of a scission on a metal (other than a β hydrogen's), within a second, which may only thin it, and the precursor then has no rate. Nor has it where a form that wouldn't last crosses such a top, or loses one of two fragments other than H, sooner than it returns to the gas. Otherwise, where no form stays the surface is taken to be clean, though a few molecules may still break there, and where only another form does, whose layer wasn't calculated, the precursor has no rate. A layer is full by our own cut-off on what a further molecule gains, and a missing molecule's site is as it was before the inhibitor came. Further bonds, cross-links and reactions of a molecule's leftover ligands are left out, and only a few sorts of loss were searched. A form that has given off a by-product is assumed not to return, though on a hydroxylated oxide it might, by taking a neighbouring OH's proton.", "the_inhibitor's_fate": {"W(110)": {"note": "These leave out its decomposition, which has no calculated rate.", "r²SCAN+rVV10": ["stays unless it decomposes", "stays unless it decomposes", "stays unless it decomposes"], "rev-vdW-DF2": ["stays unless it decomposes", "stays unless it decomposes", "stays unless it decomposes"], "optB88-vdW": ["stays unless it decomposes", "stays unless it decomposes", "stays unless it decomposes"]}, "Si₃N₄": {"note": "These leave out its decomposition, which has no calculated rate.", "r²SCAN+rVV10": ["reacts too slowly to stay", "reacts too slowly to stay", "reacts too slowly to stay"], "rev-vdW-DF2": ["reacts too slowly to stay", "reacts too slowly to stay", "doesn't stay"], "optB88-vdW": ["reacts too slowly to stay", "reacts too slowly to stay", "doesn't stay"], "HSE06-D3(BJ)": ["reacts too slowly to stay", "reacts too slowly to stay", "stays"], "ωB97M-V": ["reacts too slowly to stay", "reacts too slowly to stay", "reacts too slowly to stay"]}}, "log10_of_the_precursor's_uptake_on_W(110)_over_that_on_Si₃N₄": {"without the inhibitor": {"r²SCAN+rVV10": [2.6, 3.7, 4.4], "rev-vdW-DF2": [4.7, 5.4, 5.8], "optB88-vdW": [2.4, 3.3]}}, "at_250_C": {"the inhibitor": "By r²SCAN+rVV10, on W(110) the inhibitor stays unless it decomposes, and on Si₃N₄ it reacts too slowly to stay. On W(110) no rate is given for the layer's loss by heat. On Si₃N₄ the inhibitor would react in about 10^2.4 s, so a longer dose or a slightly lower barrier would leave some of it.", "without the inhibitor": "By r²SCAN+rVV10, on W(110) the precursor binds by 4.5 eV and stays, and is assumed to be taken up at every collision, which is an upper limit, as any barrier on its way in is left out. On W(110) its bound state already has a bond far longer than in the gas, and so is partly reacted. On Si₃N₄ the precursor is taken up by reacting (N–H* + HfCp(NMe₂)₃ → N–Hf(C₅H₅)(NMe₂)₂* + HNMe₂), at about 10^0 s⁻¹. On Si₃N₄ a reaction whose path wasn't found could be faster. Its calculated uptake is at least tenfold faster on W(110) by all 3 methods. It's over 1 s⁻¹ on both by r²SCAN+rVV10 and optB88-vdW."}}, "run_times": {"about": "Measured hours of all the calculations that this pair draws on, most of which other records share. A card is a GPU.", "programs": ["dft", "dft", "PET-MAD-S 1.6.0", "simple-dftd3 1.7"], "r²SCAN+rVV10": {"core_hours": 1382.2, "card_hours": 0.26}, "rev-vdW-DF2": {"core_hours": 151.44}, "optB88-vdW": {"core_hours": 146.02}, "HSE06-D3(BJ)": {"core_hours": 2.04, "card_hours": 0.18}, "ωB97M-V": {"core_hours": 13.88, "card_hours": 0.31}, "searches, and other runs": {"core_hours": 515.76, "card_hours": 0.27}}}